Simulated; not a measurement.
{"formula": "SbO(SO4)", "space_group": "P-1", "property": "electronic permittivity and Born charges", "method": {"name": "HSE06 perturbation theory, with the ions held, on the structure from r²SCAN", "program": "dft", "known_error": "In our tests of HSE06 on 19 crystals without moments, the electronic permittivity was typically 2% from the measured one, and at worst 35% too low."}, "notes": ["The indices and the reflectance, at normal incidence, hold well below the gap and above the vibrations, and the polarisability is by Clausius and Mossotti's relation. A single permittivity is a mean over directions, and the single index and the reflectance follow from the mean electronic permittivity. The principal indices are listed lowest first, and the birefringence is their spread.", "Tensors have x along a and y in the plane of a and b, and a Born tensor is that of the atom at its site's listed position, with a row for each direction of the field. An element's sites are numbered in the structure's order.", "The structure's stability wasn't tested in HSE06.", "The values leave out spin–orbit coupling.", "The remaining notes are on the crystal's structure and ground state.", "The gap in r²SCAN is typically 20 to 30% too narrow, by our tests."], "values": {"electronic_permittivity": 3.58, "refractive_index": 1.89, "principal_refractive_indices": [1.726, 1.815, 2.116], "birefringence": 0.389, "reflectance_below_the_gap": 0.095, "electronic_polarisability_Å3_per_formula_unit": 10.7, "electronic_permittivity_tensor": [[3.28, 0.31, 0.42], [0.31, 3.33, 0.34], [0.42, 0.34, 4.14]], "born_charges_e": [{"site": "Sb1", "mean": 5.05, "tensor": [[5.78, 1.04, -0.17], [-0.26, 4.3, -0.12], [0.06, -0.59, 5.07]]}, {"site": "Sb2", "mean": 5.39, "tensor": [[3.74, 0.56, 0.86], [1.09, 5.63, 0.89], [0.8, 1.27, 6.81]]}, {"site": "S", "mean": 4.31, "tensor": [[4.32, -0.13, -0.14], [0.44, 4.47, -0.15], [-0.16, -0.33, 4.15]]}, {"site": "O1", "mean": -2.06, "tensor": [[-1.48, -0.57, -1.04], [-0.32, -1.36, -0.95], [-0.87, -0.98, -3.34]]}, {"site": "O2", "mean": -1.86, "tensor": [[-2.27, 0.61, -1.06], [0.62, -1.29, 0.41], [-1.11, 0.51, -2.03]]}, {"site": "O3", "mean": -1.99, "tensor": [[-3.02, -0.67, 1.02], [-0.68, -1.35, 0.32], [0.91, 0.26, -1.59]]}, {"site": "O4", "mean": -1.72, "tensor": [[-1.12, 0.65, 0.4], [0.49, -2.31, -1.09], [0.29, -0.93, -1.71]]}, {"site": "O5", "mean": -1.91, "tensor": [[-1.19, -0.68, 0.48], [-0.96, -3.12, 1.07], [0.51, 1.13, -1.42]]}]}, "structure": {"cell": {"a": 5.172, "b": 5.684, "c": 7.596, "alpha": 67.92, "beta": 70.12, "gamma": 87.89}, "sites": [["Sb", "1a", 0, 0, 0], ["Sb", "1b", 0, 0, 0.5], ["S", "2i", 0.4087, 0.6263, 0.2353], ["O", "2i", 0.0981, 0.9508, 0.758], ["O", "2i", 0.3073, 0.77, 0.0644], ["O", "2i", 0.2821, 0.3309, 0.8555], ["O", "2i", 0.3072, 0.7179, 0.4006], ["O", "2i", 0.3337, 0.3542, 0.3036]], "relaxed_in": "r²SCAN", "starting_structure": "a calculated one from the Alexandria database"}, "ground_state": {"method": "r²SCAN", "program": "dft", "energy_above_hull_meV_per_atom": 64, "magnetic_order": "none"}, "run_times": {"this_property": ["HSE06 single point (14 atoms, 36 k-points): 11 s on 16 vCPUs (AMD EPYC).", "HSE06 DFPT permittivity and Born charges with their ground state (14 atoms, 36 k-points, further k-points of its own for the field's response): 3.5 min on 16 vCPUs (Intel Xeon).", "Together these used 59 vCPU-minutes."]}}